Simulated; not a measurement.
{"formula": "CaVBr4", "space_group": "C2/m", "property": "Bader charges", "method": {"name": "r²SCAN+U+rVV10 (U = 1 eV on V), with Bader's analysis of the density", "program": "our DFT code", "known_error": "In our tests on over 100 crystals, our DFT code's and VASP's mean charges of an element differed by 0.01 e in the median, and by about 0.3 e at most, in perchlorates, where our DFT code's match a calculation with all the electrons."}, "notes": ["A Bader charge is not an oxidation state: in a salt it's usually smaller, and in an alloy it also counts how the atoms share the space.", "Our own script averages the atoms' charges, and gives any maximum of the density on a bond between two like atoms of a non-metal or metalloid to those atoms.", "The remaining notes are on the crystal's structure and ground state.", "In our tests on five chlorides and bromides, the gap in r²SCAN with a U was up to 1.5 eV too narrow.", "r²SCAN+U+rVV10 can choose the wrong magnetic order, or give one to a crystal that really has none."], "caution": "The crystal's structure or ground state is in some doubt; see the notes after the results.", "structure": {"cell": {"a": 14.314, "b": 3.99, "c": 6.933, "beta": 119.06}, "sites": [["Ca", "2a", 0, 0, 0], ["V", "2d", 0, 0.5, 0.5], ["Br", "4i", 0.1204, 0, 0.4749], ["Br", "4i", 0.3755, 0, 0.0638]], "relaxed_in": "r²SCAN+U+rVV10 (U = 1 eV on V)", "starting_structure": "a calculated one from the Alexandria database"}, "values": {"mean_charges_e": {"Ca": 1.54, "V": 1.35, "Br": -0.72}, "mean_basin_volumes_Å3": {"Ca": 13.3, "V": 12.7, "Br": 36.6}}, "ground_state": {"method": "r²SCAN+U+rVV10", "program": "our DFT code", "energy_above_hull_meV_per_atom": 23, "magnetic_order": "antiferromagnetic", "kind_of_order_is_decided_in_this_method": false}, "notes_on_the_results": {"notes": ["The remaining notes are on the crystal's structure and ground state.", "The magnetic order is undecided, since the lowest states are too close to rank with confidence.", "The gap depends on the order: in r²SCAN+U+rVV10 and on the same k-points, another state, with a net moment of 3.0 μB per formula unit, has a gap that is 0.19 eV narrower."]}, "run_times": {"this_property": ["Our DFT code, r²SCAN+U+rVV10 single point with Bader charges (12 atoms, 135 k-points, spin-polarised): 40 s on 16 vCPUs (Intel Xeon)."]}}